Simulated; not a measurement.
{"formula": "KInSe2", "space_group": "C2/c", "property": "relaxed structure and ground state", "method": {"name": "MS2", "program": "VASP 6.6.1", "in_general": "The crystal is relaxed with density functional theory in VASP, a plane-wave PAW code, using MS2, a meta-GGA functional, with spin. DFT starts from a learned potential's guess (PET-MAD or PET-OMat) where that lies near the starting structure, and from the starting structure too where the guess goes far. A few collinear magnetic orders are tried wherever a moment survives, and the relaxation keeps the starting symmetry unless such an order lowers it. All this is at 0 K, for perfectly ordered crystals, without zero-point energy, spin–orbit coupling, a Hubbard U or long-range dispersion forces. VASP gives the energies, forces and stresses, and our own optimiser moves the atoms and the cell, with the stress corrected for the finite cutoff. In our tests, runs on one structure settled in states up to 0.17 eV per atom apart, and volumes were up to 8% too small."}, "structure": {"cell": {"a": 11.526, "b": 11.536, "c": 15.709, "beta": 100.48}, "sites": [["K", "8f", 0.0327, 0.1857, 0.3859], ["K", "8f", 0.2179, 0.4375, 0.1209], ["In", "8f", 0.1007, 0.1887, 0.6559], ["In", "8f", 0.1475, 0.4371, 0.8433], ["Se", "4e", 0, 0.4236, 0.25], ["Se", "4e", 0, 0.9498, 0.25], ["Se", "8f", 0.0491, 0.3136, 0.947], ["Se", "8f", 0.2004, 0.0614, 0.5539], ["Se", "8f", 0.2369, 0.1873, 0.2504]], "relaxed_in": "MS2", "starting_structure": "a measured one from the Crystallography Open Database", "before_relaxation": {"space_group": "C2/c", "cell": {"a": 11.414, "b": 11.41, "c": 15.586, "beta": 100.6}, "sites": [["K", "8f", 0.0329, 0.1867, 0.3866], ["K", "8f", 0.2174, 0.4385, 0.1175], ["In", "8f", 0.1005, 0.1884, 0.656], ["In", "8f", 0.1477, 0.4368, 0.8438], ["Se", "4e", 0, 0.425, 0.25], ["Se", "4e", 0, 0.9499, 0.25], ["Se", "8f", 0.0493, 0.3126, 0.9466], ["Se", "8f", 0.2007, 0.0619, 0.5547], ["Se", "8f", 0.2372, 0.1881, 0.2497]]}}, "values": {"volume_Å3_per_atom": 32.09, "density_g_per_cm3": 4.03, "formation_energy_eV_per_atom": -0.943, "band_gap_eV": 1.95, "least_direct_gap_eV": 1.95, "magnetic_order": "none"}, "measured": ["Measured at an unlisted temperature: a = 11.414 Å, b = 11.410 Å, c = 15.586 Å and β = 100.60° (Hua Hsueh Hsueh Pao 58, 1005, 2000; COD 1526917). The relaxed volume is 2.9% larger. In the measured cell, the relaxed fractional coordinates put every atom within 0.06 Å of its measured place."], "notes_on_the_results": {"notes": ["Relaxed KInSe₂: space group C2/c, 32 atoms in the primitive cell, 32.09 Å³ per atom, 4.03 g/cm³", "Neighbours: K1 has 6 Se at 3.29 to 3.46 Å [distorted KSe₆ trigonal prism; 2 more Se at 4.14 to 4.22 Å]. K2 has 6 Se at 3.37 to 3.52 Å [distorted KSe₆ trigonal prism; 2 more Se at 4.20 to 4.22 Å]. In1 and In2 have 4 Se at 2.58 to 2.59 Å [InSe₄ tetrahedron, angles 104 to 113°]. Se1, Se2 and Se5 have 2 In at 2.59 Å (103 to 104° apart) and 4 K at 3.44 to 3.52 Å. Se3 and Se4 have 2 In at 2.58 to 2.59 Å (104 to 105° apart) and 2 K at 3.29 to 3.38 Å. The shortest K–In distance is 4.00 Å.", "Formation energy: −0.943 eV per atom, from bcc K (space group Im-3m), tetragonal In (space group I4/mmm) and trigonal Se (space group P3_121).", "Magnetism: no moments survive from a start with parallel spins.", "Band gap (MS2): 1.95 eV, direct, at Γ."]}, "run_times": {"this_calculation": ["The learned potential PET-MAD, first guess at the structure, which DFT may not use (32 atoms): 15 s on 4 vCPUs (AMD EPYC).", "VASP, MS2 single point, 2 runs (32 atoms): 6.6 min (9 k-points, spin-polarised, light settings) and 12 min (24 k-points) on 16 vCPUs (AMD EPYC).", "The learned potential PET-OMat, finite-difference Hessian to precondition DFT's relaxation (32 atoms): 13 s on 4 vCPUs (AMD EPYC).", "VASP, MS2 relaxation (32 atoms, 9 k-points, 3 steps): 13 min on 16 vCPUs (AMD EPYC).", "VASP, MS2 single point with band energies (32 atoms, 12 k-points, bands at 41 k-points): 38 min on 16 vCPUs (Intel Xeon).", "Together these used 19 vCPU-hours."]}}